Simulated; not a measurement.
{"formula": "HgBeS2", "space_group": "Pmn2_1", "property": "electronic permittivity and Born charges", "method": {"name": "HSE06 perturbation theory, with the ions held, on the structure from r²SCAN", "program": "dft", "known_error": "In our tests of HSE06 on 19 crystals without moments, the electronic permittivity was typically 2% from the measured one, and at worst 35% too low."}, "notes": ["The indices and the reflectance, at normal incidence, hold well below the gap and above the vibrations, and the polarisability is by Clausius and Mossotti's relation. A single permittivity is a mean over directions, and the single index and the reflectance follow from the mean electronic permittivity. The principal indices are listed lowest first, and the birefringence is their spread.", "Tensors have x along a and y in the plane of a and b, and a Born tensor is that of the atom at its site's listed position, with a row for each direction of the field. An element's sites are numbered in the structure's order.", "The structure's stability wasn't tested in HSE06.", "The values leave out spin–orbit coupling.", "The remaining notes are on the crystal's structure and ground state.", "The gap in r²SCAN is typically 20 to 30% too narrow, by our tests."], "caution": "Some of these results are doubtful; see the notes after them.", "structure": {"cell": {"a": 3.707, "b": 7.731, "c": 5.376}, "sites": [["Hg", "2a", 0, 0.1528, 0], ["Be", "2a", 0, 0.6089, 0.0094], ["S", "2a", 0, 0.4153, 0.7267], ["S", "2a", 0, 0.8467, 0.8293]], "relaxed_in": "r²SCAN", "starting_structure": "a calculated one from the Alexandria database"}, "values": {"electronic_permittivity": 6.28, "refractive_index": 2.51, "principal_refractive_indices": [2.419, 2.484, 2.611], "birefringence": 0.192, "reflectance_below_the_gap": 0.185, "electronic_polarisability_Å3_per_formula_unit": 11.7, "electronic_permittivity_tensor": [[5.85, 0, 0], [0, 6.82, 0], [0, 0, 6.17]], "born_charges_e": [{"site": "Hg", "mean": 2.46, "tensor": [[2.36, 0, 0], [0, 2.57, -0.24], [0, 0.3, 2.45]]}, {"site": "Be", "mean": 1.88, "tensor": [[1.8, 0, 0], [0, 2.02, 0.06], [0, -0.5, 1.81]]}, {"site": "S1", "mean": -2.06, "tensor": [[-2.04, 0, 0], [0, -2.03, -0.12], [0, -0.18, -2.11]]}, {"site": "S2", "mean": -2.28, "tensor": [[-2.12, 0, 0], [0, -2.56, 0.32], [0, 0.16, -2.16]]}]}, "ground_state": {"method": "r²SCAN", "program": "dft", "energy_above_hull_meV_per_atom": 84, "magnetic_order": "none"}, "notes_on_the_results": {"notes": ["Those differ slightly, which adds to the error of any difference between the runs, and can by itself fail a check.", "The field's k-mesh was a little too coarse. So HSE06's response is corrected by two thirds of the change that r²SCAN shows from that mesh to a converged one, since HSE06's electronic permittivity changed by about that share in our tests. Uncorrected, the mean electronic permittivity is 6.14.", "Where the gap without exact exchange is narrow or closed, as it is here, HSE06's electronic permittivity can be far off."]}, "run_times": {"this_property": ["HSE06 single point (8 atoms, 48 k-points): 26 s on 16 vCPUs (Intel Xeon).", "HSE06 DFPT permittivity and Born charges with their ground state (8 atoms, 48 k-points): 9.4 min on 16 vCPUs (Intel Xeon).", "r²SCAN DFPT permittivity and Born charges with their ground state (8 atoms, 48 k-points): 83 s on 4 vCPUs (Intel Xeon).", "r²SCAN DFPT permittivity and Born charges with their ground state (8 atoms, 140 k-points, further k-points of its own for the field's response): 16 s on 16 vCPUs (AMD EPYC).", "Together these used 2.8 vCPU-hours."]}}